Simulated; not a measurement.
{"formula": "Cs2CuAuH6", "space_group": "I4/mmm", "property": "electric field gradients and quadrupole couplings", "method": {"name": "r²SCAN", "program": "dft", "known_error": "These runs use's own PAW data, which differ from the ground state's."}, "notes": ["The gradients are for atoms at rest. Vzz is the tensor's principal value of largest size. A coupling is the size of eQVzz/h, for the isotope's tabulated quadrupole moment Q (Stone, IAEA, INDC(NDS)-0833, 2021). A site's number counts its element's sites in the structure's order.", "Spin–orbit coupling is left out, which can move the gradients at and beside Au. In our tests it moved some heavy elements' by next to nothing, and Bi's in Bi₂Se₃ by over half.", "Our tests had no ²H.", "The remaining notes are on the crystal's structure and ground state.", "The gap in r²SCAN is typically 20 to 30% too narrow, by our tests."], "values": {"sites": {"Cs": {"Vzz_1e21_V_per_m2": -1.1, "asymmetry": 0.0, "isotope": "133Cs", "quadrupole_coupling_size_MHz": 0.091, "highest_NQR_line_MHz": 0.02}, "Cu": {"Vzz_1e21_V_per_m2": -16.5, "asymmetry": 0.0, "isotope": "63Cu", "quadrupole_coupling_size_MHz": 88.0, "highest_NQR_line_MHz": 44.0}, "Au": {"Vzz_1e21_V_per_m2": 91.2, "asymmetry": 0.0, "Vzz_axis": "along c", "isotope": "197Au", "quadrupole_coupling_size_MHz": 1206, "highest_NQR_line_MHz": 603}, "H1": {"Vzz_1e21_V_per_m2": 0.91, "asymmetry": 0.0, "isotope": "2H", "quadrupole_coupling_size_MHz": 0.063, "highest_NQR_line_MHz": 0.047}, "H2": {"Vzz_1e21_V_per_m2": 1.08, "asymmetry": 0.06, "isotope": "2H", "quadrupole_coupling_size_MHz": 0.075, "highest_NQR_line_MHz": 0.057}}}, "structure": {"cell": {"a": 6.143, "c": 9.498}, "sites": [["Cs", "4d", 0, 0.5, 0.25], ["Cu", "2a", 0, 0, 0], ["Au", "2b", 0, 0, 0.5], ["H", "4e", 0, 0, 0.1617], ["H", "8h", 0.3106, 0.3106, 0]], "relaxed_in": "r²SCAN", "starting_structure": "a calculated one, made by putting other elements into a structure from the Materials Project or the Crystallography Open Database and relaxing it with the learned potential PET-OMat"}, "ground_state": {"method": "r²SCAN", "program": "dft", "energy_above_hull_meV_per_atom": 51, "magnetic_order": "none"}, "notes_on_the_results": {"notes": ["By Löwdin's projections in the DFT code, Au's d orbitals hold 9.40 electrons, and dxy + dx²−y² − (dxz + dyz)/2 − dz² is −0.37, with z along the axis of Vzz. These counts move charge from anions to cations, so they compare only between sites with like neighbours, and to about 0.03 electron. A positive imbalance makes Vzz more positive, but uneven p orbitals, which aren't counted, often outweigh it.", "The gradient at Au is less sure than the known error says. Those of linear gold(I) were 11 to 38% too small, and those of square-planar gold(III) up to 1.9 mm/s off, most of all where the measured one is near zero."]}, "run_times": {"this_property": ["r²SCAN single point with electric field gradients (10 atoms, 200 k-points): 21 s on 4 vCPUs (Intel Xeon).", "r²SCAN single point (10 atoms, 200 k-points): 12 s on 4 vCPUs (Intel Xeon).", "Together these used 2.2 vCPU-minutes."]}}